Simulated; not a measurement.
{"formula": "NaY(PO4)F", "space_group": "C2/m", "property": "point defect", "of": {"defect": "Y vacancy"}, "method": {"name": "r²SCAN supercell at one k-point, searched from several starting structures in PBEsol, corrected for its size, and set against HSE06's band edges", "program": "VASP 6.6.1, with our DFT code for the band edges and the permittivity, and pydefect 0.10.1 for the correction"}, "notes": ["Charges from +1 to −3 were calculated, in a supercell of 64 atoms whose images lie 9.5 Å apart. There, at one mean-value k-point, away from Γ, VASP relaxed 42 defect structures with PBEsol, and then, with r²SCAN, the best at each charge that the defect held. A relaxation stops, often at its first step in the second functional, once it is predicted to gain under 4 meV more in the first or 8 meV in the second, and that gain is counted. One that runs out of steps may have up to 50 meV left. The size correction (after Kumagai and Oba) uses a static permittivity of 8.4 to 12.1 by axis.", "Only the nearest neighbours are listed, so longer bonds may be left out.", "The remaining notes are on the crystal's structure and ground state.", "The gap in r²SCAN is typically 20 to 30% too narrow, by our tests."], "caution": "Some of these results are doubtful; see the notes after them.", "structure": {"cell": {"a": 8.916, "b": 6.936, "c": 6.472, "beta": 105.99}, "sites": [["Na", "4g", 0, 0.205, 0], ["Y", "4i", 0.2172, 0, 0.6175], ["P", "4i", 0.346, 0, 0.2233], ["O", "4i", 0.2411, 0, 0.992], ["O", "4i", 0.4821, 0, 0.7744], ["O", "8j", 0.1938, 0.3243, 0.6544], ["F", "4i", 0.0192, 0, 0.3096]], "relaxed_in": "r²SCAN", "starting_structure": "a calculated one from the Materials Project"}, "values": {"stable_charges": null, "transition_levels": null, "formation_energy_with_fermi_level_at_valence_band_top_eV": null, "formation_energy_with_fermi_level_in_mid_gap_eV": null}, "ground_state": {"method": "r²SCAN", "program": "our DFT code", "energy_above_hull_meV_per_atom": 2, "magnetic_order": "none"}, "notes_on_the_results": {"notes": ["The band edges are HSE06's, by our DFT code, 7.5 eV apart. Aligned by the mean electrostatic potential, HSE06's valence-band top lies 0.84 eV below r²SCAN's, and its conduction-band bottom 0.23 eV above r²SCAN's, whose gap is 6.44 eV with the supercell's settings. Unless it is said below, a deep level stays put while those edges move, so its depth changes by that edge's shift.", "The defect's levels aren't settled, since at a charge of +1 the whole cell rearranged. Started from the same rearrangement, the perfect supercell gains nothing that matters in PBEsol, so the rearrangement is the defect's own, and reaches too far for this cell.", "The study goes on without counting those runs of the defect, so none of the numbers below is settled. As the Fermi level rises through the gap, the defect's charge goes from +1 to −1, then −2, then −3. (+1/−1) isn't settled: at a charge of 0, its hole might trap itself in so polar a crystal, and no distortion that would trap it was calculated. Whatever that state's energy, the charges +1 and −1 cross 0.43 eV above the valence-band top and 7.09 eV below the conduction-band bottom, so the acceptor level is at least that deep. The charge of +1 may not be stable at all, since the state at a charge of 0 may lie lower. (−1/−2) isn't settled: it comes out 1.06 eV above the valence-band top and 6.46 eV below the conduction-band bottom, but would move towards the trapped hole's level by as much as that one is too deep. The crossing (−1/−3) doesn't depend on that, and lies 2.03 eV above the valence-band top. (−2/−3) lies 2.99 eV above the valence-band top and 4.53 eV below the conduction-band bottom: its hole traps itself on a pair of O that were 2.53 Å apart. That comes from the closed shell's own orbital, counted from the band edge, which avoids the self-interaction that spreads such a carrier. This level moves with that edge, so HSE06's shift is no part of its depth.", "At a charge of −3, one Na atom nearby moves 1.2 Å towards the site, and then has 4 O at 2.13 to 2.40 Å and 1 F at 2.41 Å, while one other Na atom moves 1.1 Å towards the site. At a charge of −1, one O atom nearby moves 1.2 Å towards the site, and then has 1 P at 1.48 Å, while 5 other O atoms move 0.6 to 1.0 Å, and two O have formed a bond of 1.49 Å. At a charge of +1, one O atom nearby moves 2.4 Å, into the empty site, and then has 2 O at 1.41 to 1.53 Å. At a charge of −2 the defect has the trapped hole. It is shared by two O, which close from 2.53 to 2.27 Å and hold 48% and 42% of its orbital.", "Formation energy, not settled: 0.84 eV with the Fermi level in mid-gap (7.20 eV at the valence-band top and −10.44 eV at the conduction-band bottom), under the conditions of growth that favour the defect most, with a chemical potential, counted from the element at 0 K, of −9.63 eV for Y, in equilibrium with O₂ gas at 1000 K and 1 bar, solid NaF from the Materials Project, solid YPO₄ from the Materials Project, solid NaYF₄ from the Materials Project and solid Na₄P₂O₇ from the Materials Project. Under the conditions that favour it least, it costs 5.83 eV more. Where the energy is below zero, the defect would form until it had moved the Fermi level. These energies put the crystal 2 meV per atom above its competing phases of other formulas, which is within the functional's error, so it is taken as level with them, which narrows the chemical potentials' range or fixes them.", "At a charge of −2 the defect can capture an electron from the conduction-band bottom, which frees 4.53 eV. Its luminescence isn't settled, since its levels aren't, so these numbers are only for information. The atoms then move, by 4.2 amu^½ Å in mass-weighted distance, and give 1.81 eV to phonons, so the emission peaks at 2.72 eV. Of that relaxation, 0.58 eV is the correction for the cell's size, mostly for the ions' polarisation beyond it. The motion and its forces are only those within the cell. By the forces that set off that motion, the phonons' mean energy is 69 meV, and so the Huang–Rhys factor is 26. That makes the band 0.83 eV wide at half its height in the cold, and 0.89 eV at 300 K. The two states' parabolas cross 1.0 eV up, which is the classical barrier to capture without light. Any error in HSE06's gap passes into these energies.", "At a charge of +1, 0 and −1 at least one starting structure didn't settle, or rearranged the whole cell, and is left out. At a charge of −1 or above, the vacancy's holes can bond the anions around it in many ways. So further starting structures brought those anions together, or moved one towards the empty site. The most promising new structures, if any, were also relaxed in r²SCAN, and count where it finds them clearly lower. A still lower one isn't ruled out.", "These further numbers aren't settled. Another state at a charge of +1 isn't counted, since the whole cell rearranged. If it is counted, then by r²SCAN's own states, at +1, −1, −2 and −3, without the trapped one, (+1/−1) lies 0.89 eV above the valence-band top. With a calculated band mass of 3.9 free-electron masses, a hydrogen-like model would bind the hole at a charge of 0 by roughly 0.55 eV, though it doesn't hold for so tight an orbit."], "on_the_method": {"known_error": "This sort of defect wasn't checked systematically, but donors' levels deeper than 0.1 eV were 0.4 eV from measured ones on average, and anion vacancies' 0.6 eV; formation energies were 0.5 eV off for Schottky and Frenkel pairs, nearly all in halides, and a like calculation of neutral oxygen vacancies was 0.8 eV off."}}, "run_times": {"this_property": ["Our DFT code, r²SCAN single point (16 atoms, 48 k-points): 9 s on 4 vCPUs (Intel Xeon).", "Our DFT code, HSE06 single point with band energies (16 atoms, 30 k-points, bands at 2 k-points): 37 s on 16 vCPUs (Intel Xeon).", "Our DFT code, r²SCAN single point with band energies (16 atoms, 100 k-points, bands at 4 k-points): 13 s on 4 vCPUs (Intel Xeon).", "Our DFT code, r²SCAN DFPT Γ-point phonons, permittivity and Born charges with their ground state (16 atoms, 48 k-points, further k-points of its own for the field's response): 28 s on 16 vCPUs (AMD EPYC).", "pydefect, finite-size charge corrections, 55 runs: 1 to 4 s each on 4 vCPUs, summing to 2.1 min.", "Its runs, timed or not, include those on the perfect crystal, and any on an element, but not those behind its hull of competing phases."]}}